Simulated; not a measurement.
{"defect": "O in place of N", "passivant": "H", "place": "6.0 Å into the GaN from interface 2, the N face, (000-1), of GaN under Si₃N₄", "stack": "Si₃N₄ on the polar faces of GaN", "series": ["H beside O on the N site of GaN in a stack of Si₃N₄ on the polar faces of GaN, by its depth at interface 1, the Ga face, (0001), of GaN under Si₃N₄"], "model": "The clean cell has 292 atoms and is 11.5 × 11.5 Å in the plane. It repeats 12 Å of GaN and 11 Å of amorphous Si₃N₄, with no vacuum. In the plane the GaN has r²SCAN's lattice constant (a = 3.184 Å). The film is one small network of about 3.0 g/cm³, which stands in for the glass. 10% of its atoms are H, which its band edges and permittivity leave out. Interface 1 has 13 Ga–N bonds to the film. Interface 2 has seven N–Si bonds to the film, with three threefold N atoms left unbonded to it. Both faces' bonding was chosen by counting electrons, to fill every bond and to offset the crystal's polarisation. In r²SCAN the highest filled level, which lies mostly on N in the film, is 0.4 eV over the channel's valence edge. The cell has one twofold N atom, five fourfold N atoms and one fivefold Si atom. The cell is one of 48 networks that were annealed by switching bonds under a model of springs, with 21 H atoms on chosen sorts of site. The learned potential PET-MAD relaxed the lowest, and r²SCAN chose among eight for a low energy, a clean gap, a small field in the channel and a usual density. The cell was aged until 47 anneals and pushes with PET-MAD proposed nothing that r²SCAN put 0.01 eV lower. r²SCAN then relaxed its atoms and its period. A real interface has many local structures, and this is only one.", "method": "Plane-wave PAW DFT in our DFT code, with waves that fade out about a cutoff of 510 eV and end at 561, the one k-point (¼, ¼, ¼) and 0.01 eV of Gaussian smearing. The meta-GGA r²SCAN and the screened hybrid HSE06 each relaxed all the atoms, at a fixed lattice. The learned potential PET-MAD, which knows no charge, relaxed 52 starts of the bare defect and 88 with the passivant, and proposed their forms. Rough neutral single points, and then the relaxed states' orbitals, suggested which charges could be stable with the Fermi level between about 0.0 and 3.5 eV on HSE06's scale below. No charge past ±4 was tried, nor past ±2 in a cell that differs from the clean one only by an O atom or an added H. r²SCAN relaxed the likeliest forms, and any that were built by rule, with the charge +1 or 0 when bare and +2, +1 or 0 with the passivant. In each charge that the bare defect or the passivated one held, it also relaxed any new form among the lowest two that another learned potential found from those forms and 32 or more distortions. For the bare and the passivated defect that search had two rounds, whose starts and forms are counted together, repeats included. The second had more and other distortions, and handed up to twice as many forms to r²SCAN. HSE06 relaxed the lowest of them, and further starts. Each charge's lowest state was then solved again with a free spin and a search for lower electronic states. A charge counts only if it stays at the defect, and its periodic images are removed by this study's own solution of Komsa and Pasquarello's model for layered dielectrics. The single points are only of the charges that HSE06 holds. So small a cell can't show a shallow level. A layer's band edges are calculated apart, in the same functional on a k-mesh, and lined up by the potential at its inner atoms. They are the bulk material's, and lack a thin layer's confinement, though a monolayer's are those of the lone sheet. A crystal's have r²SCAN's shift from spin–orbit coupling, which nothing else has, and a glass's lie in the tails of its bands. No energy has vibrations or temperature.", "known_errors": "Against 10 measured activation energies of H₂'s reaction with dangling bonds and of the H's loss, with zero-point terms, HSE06 was 0.35 eV off on average (16% of their size). That missed our marks, but beat predicting no change between like cases. The others' mean misses were: HISS 0.36 eV (17%), r²SCAN 0.39 eV (18%). At the Si and Ge of a channel, its barriers counted from H₂ in the gas were on average 0.33 eV too low (21%), and its energies to free an H atom 0.48 eV too high (18%). Some of the measured barriers count from H₂ dissolved in the oxide, which could move that first error by 0.1 eV (6%) either way. Those are all in Si, SiGe, SiC or SiO₂, and no other material's, passivant's or step's energy was checked. r²SCAN's anharmonic X–H stretches were on average 2.6% from 12 measured ones, some of them on free surfaces. That failed our check, as it did no better between like cases than predicting no change. Against 10 measured levels of dangling bonds at Si and SiC under SiO₂, HSE06 was 0.58 eV off on average (28% of the gap). That failed our check, as it did no better between like cases than predicting no change. On Si its +1/0 levels were on average 0.31 eV too low (28%), and its 0/−1 levels 0.13 eV too high (12%). On SiC those of a C adatom over a second-layer C, which may not be the measured centre, were 2.01 eV too high (62%). On the hollow site, which was tried afterwards, its +1/0 level was 0.43 eV too low (13%), and its 0/−1 level 0.92 eV too high (28%). Against 46 measured levels of main-group defects in bulk crystals, placed in the middle of such stacks' channels, HSE06 gave a value for 43, and was 0.13 eV off on average (7% of the gap). That missed our marks, but beat predicting no change between like cases. Against 24 measured levels of transition metals placed likewise, HSE06 was 0.18 eV off on average (13% of the gap). That passed our check. Against 9 measured levels in insulators, which are less surely assigned, HSE06 gave a value for 7, and was 0.54 eV off on average (8% of the insulator's calculated gap), mostly too low. That missed our marks, but beat predicting no change between like cases. Against 36 measured valence offsets at insulators, HSE06 was 0.73 eV off on average (36% of their size), mostly too low. That missed our marks, but beat predicting no change between like cases. HSE06's isotropic hyperfine couplings were a median of 22% from 9 measured ones. That missed our marks, but beat predicting no change between like cases. This stack's HSE06 barrier for holes from amorphous Si₃N₄ into GaN, at its (0001) face, is 0.10 eV (23%) over the median of 4 laboratories' measurements, which span 1.6 eV. This stack's HSE06 barrier for holes from GaN into amorphous Si₃N₄, at its (000-1) face, is 0.51 eV (11% of the latter layer's calculated gap) under the median of 2 laboratories' measurements. At the nitride's K centre (a dangling bond on Si with three N behind it), HSE06 had the neutral's spin on that Si, as measured, at 6 of 6 sites, and the measured negative U at 2 of 6 sites (with no value at 1). The mean of its two levels was 1.22 eV too low (27% of the gap). This is no independent check. A 4×4 k-mesh moved r²SCAN's formation energies of seven defects by up to 0.03 eV (about 1%) in a stack on Si that is 12 Å wide, and a Si vacancy's by 0.18 eV (about 5%) in one of 11 Å. The search for forms had one round unless the method says two, and it can miss a lower one, above all in a glass. After one round, a harder search put some charge over 0.1 eV lower in r²SCAN in 18 of 70 random defects, by 0.55 eV on average (19% of those formation energies) and up to 1.3. After two, a third round did so in 8 of 50 others, by 0.47 eV on average (23% of those formation energies) and up to 1.0. A state with fewer than two unpaired electrons had our DFT code's light search for lower electronic states, and its standard one lowered none of 180 such states. In 139 defects, VASP's r²SCAN levels on the same structures differed by 0.02 eV on average (0.8% of the first layer's HSE06 gap). In 73 cases drawn at random, a wider search from another seed found a passivated form over 0.1 eV lower in r²SCAN for 21, by up to 3.44 eV (74% of its binding energy). In 69 cases, VASP's r²SCAN binding energy on the same structures differed by 0.03 eV on average (0.5%).", "notes": ["The lone interstitial: In HSE06's charge +1 it brings the new bonds N5–Ga50 and N65–H293.", "In HSE06 the valence band of amorphous Si₃N₄ reaches into the gap of GaN, to 0.25 eV, so a level or a Fermi level under that lies in that band.", "Bare: None of the other charges that were tried gave HSE06 a deep level in that range. This cell can't show a shallow level.", "With the passivant: At a level outside the gap of GaN, one of the two charges would in time give its carrier to those bands. It stays at the defect here, since this thin cell's gap is wider or its own atoms hold it."], "conventions": "Edges, levels and orbitals count from each functional's own valence edge of GaN, where that layer comes nearest to the bare defect, though a lone interstitial inside that layer counts from the edge at its own place. A built-in field makes that edge vary with depth, which moves any energy that changes the charge. A binding energy is what it takes to remove the passivant, and a reaction energy is negative where passivation gives energy off. An energy at an edge or at mid-gap has the Fermi level there in GaN, and each defect in its lowest held charge. Atoms keep their numbers in the clean stack, added ones follow those, and z runs across the layers. Each near atom is at its periodic image nearest the defect, so a bond may cross the cell's edge. An IAO charge is an atom's charge in our DFT code's intrinsic atomic orbitals.", "band_edges_eV": {"HSE06": {"GaN": {"valence": 0.0, "conduction": 3.21}, "amorphous Si₃N₄": {"valence": 0.25, "conduction": 4.69}}, "HISS": {"GaN": {"valence": 0.0, "conduction": 4.06}, "amorphous Si₃N₄": {"valence": 0.18, "conduction": 5.46}}, "TASK": {"GaN": {"valence": 0.0, "conduction": 3.11}, "amorphous Si₃N₄": {"valence": 0.31, "conduction": 4.82}}, "r²SCAN": {"GaN": {"valence": 0.0, "conduction": 2.36}, "amorphous Si₃N₄": {"valence": 0.34, "conduction": 3.9}}, "G₀W₀ from HSE06, in the bulk crystal, on HSE06's scale, with no like correction to the defect's levels": {"known_error": "G₀W₀'s edges aren't shown to be better than the hybrids'. It has no vertex terms or vibrations, its gap of Si is 1.41 eV, or 26% over the 1.12 measured at room temperature, and a start from r²SCAN made seven crystals' gaps 6 to 15% narrower.", "GaN": {"valence": -0.8, "conduction": 3.11}}}, "binding_energy_eV": {"against a free H atom": {"with both in charge +1": {"HSE06": -0.61, "HISS": -0.67, "r²SCAN": -0.47}, "at the valence edge": {"HSE06": 3.39, "HISS": 3.84, "r²SCAN": 2.82}, "at mid-gap": {"HSE06": 1.78, "HISS": 1.81, "r²SCAN": 1.64}, "at the conduction edge": {"HSE06": 1.33, "HISS": 1.71, "r²SCAN": 1.17}}, "against interstitial H, as found at one place 4.9 Å into the GaN": {"at the valence edge, where HSE06 gives that the charge +1": {"HSE06": -0.33, "r²SCAN": -0.32}, "at mid-gap, where HSE06 gives that the charge +1": {"HSE06": -0.33, "r²SCAN": -0.32}, "at the conduction edge, where HSE06 gives that the charge +1": {"HSE06": 0.83, "r²SCAN": 0.4}}}, "reaction_energy_at_mid-gap_eV": {"exchanging atoms with H₂ molecules": {"HSE06": 0.48, "HISS": 0.45, "r²SCAN": 0.7}}, "effect on the gap of GaN": {"bare, it has the charge +1 across the gap, as a fixed charge or an ionised donor; with the passivant, it has a deep level in the gap": ["HSE06", "HISS", "TASK", "r²SCAN"]}, "lowest_held_charges_as_the_Fermi_level_rises_through_that_gap": {"bare": {"HSE06": ["+1"], "HISS": ["+1"], "TASK": ["+1"], "r²SCAN": ["+1"]}, "passivated": {"HSE06": ["+2", "0"], "HISS": ["+2", "0"], "TASK": ["+2", "0"], "r²SCAN": ["+2", "0"]}}, "charge_transition_levels_eV": {"bare": "No deep level was found.", "passivated": {"+2/+1, which are never the lowest together in HSE06": {"HSE06": 4.0, "HISS": 4.51, "TASK": 3.63, "r²SCAN": 3.29}, "+2/0": {"HSE06": 2.63, "HISS": 3.09, "TASK": 2.13, "r²SCAN": 2.0}, "+1/0, which are never the lowest together in HSE06": {"HSE06": 1.27, "HISS": 1.68, "TASK": 0.63, "r²SCAN": 0.72}}}, "agreement_of_the_functionals": {"spread_of_the_binding_energy_at_mid-gap": "0.17 eV, or 10% of HSE06's binding energy", "all_give_the_reaction_with_the_elements_one_sign": true}, "bare_at_mid-gap_in_HSE06": [{"charge": "+1", "net_spin_moment_mu_B": 0, "atoms": [{"atom": "O293", "bonds_angstrom": {"Ga56": 2.003, "Ga87": 2.029, "Ga84": 2.033, "Ga83": 2.038}, "bond_angles_degrees": [107.7, 107.8, 109.0, 110.2, 110.6, 111.4], "iao_charge": -0.7}], "new_bonds_angstrom": {"Ga56–O293": 2.0, "Ga83–O293": 2.04, "Ga84–O293": 2.03, "Ga87–O293": 2.03}, "largest_move_of_a_host_atom_angstrom": {"within 5 Å": 0.09, "beyond": 0.03}, "included_correction_for_periodic_images_eV": 0.11}], "passivated_in_HSE06": [{"charge": "+2", "net_spin_moment_mu_B": 0, "atoms": [{"atom": "O293", "bonds_angstrom": {"Ga56": 1.997, "Ga83": 2.018, "Ga84": 2.044, "Ga87": 2.048}, "bond_angles_degrees": [107.4, 108.9, 109.2, 109.8, 110.7, 110.8], "iao_charge": -0.7}, {"atom": "H294", "bonds_angstrom": {"N65": 1.006}, "iao_charge": 0.25}, {"atom": "Ga50", "bonds_angstrom": {"N36": 1.911, "N38": 1.92, "N33": 1.923, "N5": 2.014}, "bond_angles_degrees": [93.9, 93.9, 94.2, 118.9, 118.9, 120.7], "iao_charge": 0.84, "iao_charge_in_the_clean_stack": 0.86}, {"atom": "N65", "bonds_angstrom": {"H294": 1.006, "Ga83": 1.921, "Ga81": 1.954, "Ga78": 1.977}, "bond_angles_degrees": [98.7, 107.4, 107.6, 111.6, 113.9, 115.9], "iao_charge": -0.79, "iao_charge_in_the_clean_stack": -0.85}], "new_bonds_angstrom": {"N5–Ga50": 2.01, "Ga56–O293": 2.0, "N65–H294": 1.01, "Ga83–O293": 2.02, "Ga84–O293": 2.04, "Ga87–O293": 2.05}, "broken_bonds_angstrom": {"Ga50–N65": 2.98}, "largest_move_of_a_host_atom_angstrom": {"within 5 Å": 0.78, "beyond": 0.14}, "included_correction_for_periodic_images_eV": 0.38, "near_atoms_angstrom": {"O293": [0.67, 0.19, -0.5], "Ga83": [0.27, -1.66, 0.2], "Ga84": [-0.72, 1.54, 0.17], "Ga56": [0.68, 0.21, -2.5], "N65": [-1.53, -2.09, -0.3], "N99": [-0.65, 1.45, 2.07], "N98": [0.25, -1.6, 2.1], "N66": [-2.41, 0.97, -0.51], "Ga87": [2.54, 0.76, 0.13], "Ga116": [0.69, 0.19, 2.7], "H294": [-1.55, -2.2, -1.3], "Ga81": [-2.89, -0.77, 0.18], "N39": [-0.64, 1.48, -3.06], "N38": [0.32, -1.54, -3.14], "N96": [-2.84, -0.8, 2.09], "Ga110": [-1.54, -2.1, 2.76], "Ga111": [-2.42, 0.97, 2.78], "N73": [3.78, -0.55, -0.53], "N74": [2.9, 2.52, -0.53], "N42": [2.45, 0.73, -3.0], "Ga50": [-1.52, -2.05, -3.28], "N36": [-2.91, -0.74, -3.19], "Ga78": [-2.0, -3.95, 0.21], "N33": [-1.99, -3.91, -3.11], "N5": [-1.5, -2.1, -5.29]}}, {"charge": "+1", "net_spin_moment_mu_B": 1, "atoms": [{"atom": "O293", "bonds_angstrom": {"Ga87": 1.979, "Ga56": 2.009, "Ga83": 2.011, "Ga84": 2.036}, "bond_angles_degrees": [106.6, 108.0, 108.6, 110.1, 110.2, 113.1], "iao_charge": -0.7}, {"atom": "H294", "bonds_angstrom": {"N65": 1.055, "Ga78": 1.819}, "bond_angles_degrees": [172.0], "iao_charge": 0.2}, {"atom": "Ga78", "bonds_angstrom": {"H294": 1.819, "N93": 1.932, "N64": 1.942, "N62": 1.944}, "bond_angles_degrees": [99.9, 100.1, 109.4, 114.0, 114.9, 115.9], "iao_charge": 0.6, "iao_charge_in_the_clean_stack": 0.86}, {"atom": "N65", "bonds_angstrom": {"H294": 1.055, "Ga83": 1.902, "Ga81": 1.932, "Ga50": 1.97}, "bond_angles_degrees": [93.5, 93.8, 95.0, 117.5, 119.8, 121.2], "iao_charge": -0.83, "iao_charge_in_the_clean_stack": -0.85}], "new_bonds_angstrom": {"Ga56–O293": 2.01, "N65–H294": 1.06, "Ga78–H294": 1.82, "Ga83–O293": 2.01, "Ga84–O293": 2.04, "Ga87–O293": 1.98}, "broken_bonds_angstrom": {"N65–Ga78": 2.87}, "largest_move_of_a_host_atom_angstrom": {"within 5 Å": 0.61, "beyond": 0.1}, "hirshfeld_spins": {"Ga78": 0.3, "N65": 0.17, "H294": 0.08, "N93": 0.07}, "hyperfine_couplings_MHz": [{"atom": "Ga78", "isotope": "Ga-69", "isotropic": 1873.8, "principal_values": [1770.5, 1770.5, 2080.3]}, {"atom": "H294", "isotope": "H-1", "isotropic": -52.2, "principal_values": [-92.8, -92.0, 28.3]}, {"atom": "N65", "isotope": "N-14", "isotropic": 70.5, "principal_values": [60.8, 60.9, 89.9]}, {"atom": "N93", "isotope": "N-14", "isotropic": 35.4, "principal_values": [32.0, 32.3, 42.1]}], "localised_orbitals": [{"eV": 2.35, "spin": "up", "filling": 1.0, "share_on_the_near_atoms": 0.82, "largest_shares": {"H294": 0.22, "Ga78": 0.2, "N65": 0.14, "N93": 0.08}}], "included_correction_for_periodic_images_eV": 0.1}, {"charge": "0", "net_spin_moment_mu_B": 0, "atoms": [{"atom": "O293", "bonds_angstrom": {"Ga56": 1.907, "Ga87": 1.91, "Ga84": 2.128, "Ga83": 2.143}, "bond_angles_degrees": [92.6, 108.8, 110.1, 112.2, 113.0, 117.4], "iao_charge": -0.73}, {"atom": "H294", "bonds_angstrom": {"Ga83": 1.711, "Ga84": 1.718}, "bond_angles_degrees": [128.5], "iao_charge": -0.22}], "new_bonds_angstrom": {"Ga56–O293": 1.91, "Ga83–O293": 2.14, "Ga83–H294": 1.71, "Ga84–O293": 2.13, "Ga84–H294": 1.72, "Ga87–O293": 1.91}, "largest_move_of_a_host_atom_angstrom": {"within 5 Å": 0.13, "beyond": 0.07}, "localised_orbitals": [{"eV": 0.59, "spin": "both", "filling": 1.0, "share_on_the_near_atoms": 0.76, "largest_shares": {"H294": 0.29, "N65": 0.09, "N66": 0.08, "N99": 0.07}}], "included_correction_for_periodic_images_eV": 0.0}], "hydrogen's_vibrations_in_r²SCAN": {"charge": "+2", "stretches_with_only_that_bond's_atoms_moving_per_cm": [{"bond": "N65–H294", "length_angstrom": 1.01, "with_H": {"harmonic": 3550, "anharmonic_fundamental": 3408}, "with_D": {"harmonic": 2594, "anharmonic_fundamental": 2517}}], "harmonic_modes_of_its_H_with_all_other_atoms_held_per_cm": [683, 702, 3451], "their_zero_point_energy_eV": {"H": 0.3, "D": 0.212}}, "higher_forms_with_the_passivant": {"charge +2": {"r²SCAN": [{"eV_higher": 0.78, "net_spin_moment_mu_B": 0, "new_bonds_angstrom": {"Ga56–O293": 2.02, "Ga83–O293": 2.03, "Ga84–O293": 2.03, "Ga87–O293": 2.03, "N96–H294": 1.03}}, {"eV_higher": 0.91, "net_spin_moment_mu_B": 0, "new_bonds_angstrom": {"Ga56–O293": 2.01, "Ga83–O293": 2.04, "Ga84–O293": 2.04, "Ga87–O293": 2.0, "N102–H294": 1.01, "Ga118–H294": 1.86}, "broken_bonds_angstrom": {"N102–Ga118": 2.83}}, {"eV_higher": 1.05, "net_spin_moment_mu_B": 0, "new_bonds_angstrom": {"Ga56–O293": 2.02, "N66–H294": 1.03, "Ga83–O293": 2.06, "Ga84–O293": 2.02, "Ga87–O293": 2.03}}, {"eV_higher": 1.09, "net_spin_moment_mu_B": 0, "new_bonds_angstrom": {"N42–H294": 1.01, "Ga56–O293": 1.98, "Ga59–H294": 1.87, "Ga83–O293": 2.06, "Ga84–O293": 2.05, "Ga87–O293": 2.03}, "broken_bonds_angstrom": {"N42–Ga59": 2.63}}]}, "charge +1": {"HSE06": [{"eV_higher": 0.07, "net_spin_moment_mu_B": 1, "new_bonds_angstrom": {"Ga56–O293": 1.98, "Ga83–O293": 2.06, "Ga84–O293": 2.06, "Ga87–O293": 2.0}}], "r²SCAN": [{"eV_higher": 0.04, "net_spin_moment_mu_B": 1, "new_bonds_angstrom": {"Ga56–O293": 1.98, "Ga83–O293": 2.07, "Ga84–O293": 2.06, "Ga87–O293": 2.0}}, {"eV_higher": 0.11, "net_spin_moment_mu_B": 1, "new_bonds_angstrom": {"Ga56–O293": 1.99, "Ga83–O293": 2.0, "Ga84–H294": 1.76, "Ga87–O293": 1.99, "O293–H294": 1.1}}]}, "charge 0": {"HSE06": [{"eV_higher": 0.14, "net_spin_moment_mu_B": 0, "new_bonds_angstrom": {"Ga56–O293": 2.2, "Ga56–H294": 1.66, "Ga83–O293": 2.0, "Ga84–O293": 2.0, "Ga87–O293": 1.91}}], "r²SCAN": [{"eV_higher": 0.17, "net_spin_moment_mu_B": 0, "new_bonds_angstrom": {"Ga56–O293": 2.17, "Ga56–H294": 1.66, "Ga83–O293": 2.01, "Ga84–O293": 2.01, "Ga87–O293": 1.91}}, {"eV_higher": 1.25, "net_spin_moment_mu_B": 0, "new_bonds_angstrom": {"Ga56–O293": 1.93, "N66–H294": 1.01, "Ga82–Ga84": 2.43, "Ga83–O293": 1.95, "Ga87–O293": 1.9}, "broken_bonds_angstrom": {"N66–Ga82": 2.96}}, {"eV_higher": 2.11, "net_spin_moment_mu_B": 0, "new_bonds_angstrom": {"Ga56–O293": 2.0, "N65–H294": 1.1, "Ga78–H294": 1.79, "Ga83–O293": 2.04, "Ga84–O293": 2.04, "Ga87–O293": 1.95}, "broken_bonds_angstrom": {"N65–Ga78": 2.88}}]}}, "run_times": ["r²SCAN relaxation in our DFT code, 19 runs (292 to 293 atoms): 60 to 903 s each on 16 vCPUs (AMD EPYC, Intel Xeon).", "search of the defect's forms with the learned potential PET-MAD, 6 runs (292 to 293 atoms): 209 to 725 s each on 16 vCPUs (AMD EPYC, Intel Xeon).", "r²SCAN single point with a search for lower states in our DFT code, 4 runs (292 to 293 atoms): 124 to 408 s each on 16 vCPUs (AMD EPYC, Intel Xeon).", "r²SCAN rough single points on the proposed forms in our DFT code, 19 runs (292 to 293 atoms): 112 to 339 s each on 16 vCPUs (AMD EPYC, AMD EPYC 9755, AMD EPYC 9R45, Intel Xeon).", "r²SCAN relaxation in our DFT code, 38 runs (292 to 293 atoms): 12 to 42 s each on one H100.", "relaxations with a learned potential, and not DFT, 15 runs (292 to 293 atoms): 6 to 16 s each on one shared H100.", "r²SCAN single point with a search for lower states in our DFT code, 5 runs (292 to 293 atoms): 14 to 25 s each on one H100.", "HSE06 relaxation in our DFT code (292 atoms): 520 s on 16 vCPUs (AMD EPYC).", "HSE06 single point with a search for lower states in our DFT code (292 atoms): 599 s on 32 vCPUs (AMD EPYC).", "HSE06 relaxation in our DFT code, 13 runs (292 to 293 atoms): 17 to 33 s each on one H100.", "HSE06 single point with a search for lower states in our DFT code, 7 runs (292 to 293 atoms): 39 to 88 s each on one H100.", "HISS single point with a search for lower states in our DFT code, 4 runs (292 to 293 atoms): 58 to 123 s each on one H100.", "HISS single point with a search for lower states in our DFT code (292 atoms): 620 s on 32 vCPUs (AMD EPYC).", "TASK single point with a search for lower states in our DFT code, 4 runs (292 to 293 atoms): 13 to 23 s each on one H100.", "TASK single point with a search for lower states in our DFT code (292 atoms): 135 s on 16 vCPUs (AMD EPYC).", "r²SCAN displacements of hydrogen in our DFT code (293 atoms): 893 s on 16 vCPUs (AMD EPYC 9755)."]}